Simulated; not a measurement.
{"formula": "Mg4Ag5Ga2", "space_group": "C2/m", "property": "relaxed structure and formation energy", "method": {"name": "r²SCAN", "program": "dft", "known_error": "On alloys and other crystals with few anions or none in our tests, it missed measured formation enthalpies by 0.05 eV per atom and volumes by 1.5% on average. Its competing phases and elements may have used any of our builds. Put on one zero, their energies agreed within 0.13 meV per atom in nine of ten, but about one magnetic run in fifty ended in another state."}, "notes": ["A learned potential took the relaxation's first steps, and DFT finished it. No distortion of lower symmetry was looked for, except any that an order of spins or orbitals brings, so the crystal may be unstable against one.", "The hull is built from a list of measured and predicted phases of these elements, in the same method. Most of those were relaxed by a learned potential and then loosely by DFT, which in a few left the potential's cell as it was.", "In our tests the cohesive energies of 22 transition metals missed by 0.4 eV per atom on average, and a compound carries its elements' errors in proportion.", "The states at the Fermi level are averaged over about 0.1 eV.", "A label such as Mg1 counts that element's sites, in the structure's order.", "The formation energy is relative to hcp Mg, fcc Ag and α-Ga.", "Our list of phases has no other structure of this formula, so none was compared."], "values": {"formation_energy_eV_per_atom": -0.12, "energy_above_hull_meV_per_atom": 46, "cohesive_energy_eV_per_atom": 2.56, "band_gap_eV": 0.0, "states_at_fermi_level_per_eV_per_atom": 0.25, "unenhanced_sommerfeld_coefficient_mJ_per_K2_per_mol_of_atoms": 0.59, "density_g_per_cm3": 6.57, "volume_Å3_per_atom": 17.83, "magnetic_order": "none", "dimensions_of_bonding": 3, "is_polar": false, "nearest_neighbours_Å": {"Ag–Ga": 2.7, "Mg–Ag": 2.8}, "neighbours": {"Mg1": "7 Ag (6 at 2.80 to 2.88 and 1 at 3.24 Å), 4 Ga (1 at 2.91, 1 at 3.11 and 2 at 3.29 Å) and 3 Mg (1 at 3.07 and 2 at 3.21 Å)", "Mg2": "6 Ag at 2.80 to 3.01 Å, 2 Ga at 2.84 Å and 4 Mg (1 at 3.07, 1 at 3.20 and 2 at 3.21 Å)", "Ag1": "6 Mg (2 at 2.80 and 4 at 2.83 Å), 6 Ag (2 at 2.91 and 4 at 3.32 Å) and 2 Ga at 3.20 Å", "Ag2": "1 Ga at 2.75 Å, 5 Mg (4 at 2.80 to 2.89 and 1 at 3.24 Å) and 6 Ag (3 at 2.82 to 2.91 and 3 at 3.32 to 3.34 Å)", "Ag3": "3 Ga (1 at 2.70 and 2 at 2.74 Å), 1 Ag at 2.84 Å and 5 Mg at 2.85 to 3.01 Å", "Ga": "5 Ag (4 at 2.70 to 2.75 and 1 at 3.20 Å), 6 Mg at 2.84 to 3.29 Å and 1 Ga at 3.28 Å"}, "lowest_mixture_of_other_formulas": [{"formula": "MgAgGa", "space_group": "P-62m", "share_of_atoms": 0.545, "formation_energy_eV_per_atom": -0.156, "structure_is_by_analogy": true}, {"formula": "MgAg", "space_group": "Pm-3m", "share_of_atoms": 0.273, "formation_energy_eV_per_atom": -0.211, "structure_is_from": "the Materials Project"}, {"formula": "MgAg3", "space_group": "Cmcm", "share_of_atoms": 0.182, "formation_energy_eV_per_atom": -0.13, "structure_is_by_analogy": true}], "energy_above_that_mixture_meV_per_atom": 46}, "structure": {"cell": {"a": 10.101, "b": 4.674, "c": 8.309, "beta": 91.05}, "sites": [["Mg", "4i", 0.1651, 0, 0.2746], ["Mg", "4i", 0.4585, 0, 0.185], ["Ag", "2a", 0, 0, 0], ["Ag", "4i", 0.2774, 0, 0.9118], ["Ag", "4i", 0.3613, 0, 0.5253], ["Ga", "4i", 0.1141, 0, 0.6429]], "relaxed_in": "r²SCAN", "before_relaxation": {"source": "a calculated one from the Alexandria database", "space_group": "C2/m", "cell": {"a": 10.258, "b": 4.719, "c": 8.343, "beta": 90.87}, "sites": [["Mg", "4i", 0.1664, 0, 0.2721], ["Mg", "4i", 0.459, 0, 0.1843], ["Ag", "2a", 0, 0, 0], ["Ag", "4i", 0.2776, 0, 0.9101], ["Ag", "4i", 0.3607, 0, 0.5296], ["Ga", "4i", 0.1094, 0, 0.6396]]}}, "notes_on_the_results": {"notes": ["No lower state came from starting with parallel spins."]}, "run_times": {"relaxation_and_ground_state": ["The learned potential PET-MAD, first guess at the structure, which DFT may not use (11 atoms): 11 s on 4 vCPUs (AMD EPYC).", "r²SCAN single point, 2 runs (11 atoms): 9 s (180 k-points, light settings) and 17 s (60 k-points, spin-polarised) on 4 vCPUs (AMD EPYC).", "r²SCAN single point, 3 runs (11 atoms): from 6 s (180 k-points, spin-polarised, light settings) to 14 s (432 k-points) on 16 vCPUs (AMD EPYC), summing to 30 s.", "r²SCAN relaxation, 2 runs (11 atoms): 16 s (240 k-points, 8 steps) and 25 s (432 k-points, 7 steps) on 16 vCPUs (AMD EPYC).", "r²SCAN single point with band energies (11 atoms, 240 k-points, bands at 324 k-points): 17 s on 16 vCPUs (AMD EPYC).", "Together these used 26 vCPU-minutes."]}}